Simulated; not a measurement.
{"material": "amorphous SiO₂/largely crystalline HfO₂ with an oxide layer of 50% Eu and 50% Zr", "family": "dipole layers between amorphous silica and largely crystalline hafnia", "design": {"dopant": "Zr", "codopant": "Eu", "share": 50}, "added_cations_1e14_per_cm2": {"Eu": 3.63, "Zr": 3.63}, "method": "Learned potentials made this structure. NEP89 quenched the two films, and PET-MAD relaxed them, and then, with every mass set to 25 u, melted the middle of the stack at 5000 K, held it at 3200 K for 4.5 ps, cooled it to 1400 K in 9 ps and then to 100 K, and relaxed it. r²SCAN in VASP at 420 eV (PAW, Γ point, dipole correction) then relaxed it for up to 12 steps, towards 0.12 eV/Å. Atoms tagged 0 stayed where the potentials put them, and those tagged 2 moved as one body. A threshold shift is the vacuum step of a blank, which is the same stack with a layer of HfO₂, less this stack's. The learned potential is poor for open 4f shells, so it melted Y in place of Eu, and only the DFT relaxation tells the two apart. There Eu is trivalent, with its 4f electrons held in the core, so their levels are left out of the gap. Our DFT code has no PAW file of Eu, Gd or Yb with 4f in the core, so VASP calculated these cells. The undoped ones are our DFT code's.", "check_against_measurements": "This method missed its check: for six elements, differences between mean shifts were 0.32 V off, where 0.25 was allowed and predicting no change gives 0.44. That supports a large change's direction, and not its size. The other quantities are unchecked. No measured shift was compared for Eu. No measured shift was compared for Zr.", "limits": "There is no silicon channel, gate metal or fixed charge, and the layer was put at the interface by hand. The potentials have no explicit long-range electrostatics. PET-MAD's energies favour large dipoles more than r²SCAN's do, so it probably exaggerates differences between layers. The slab's free faces can set its gap. The melt's height is fixed by an assumed volume for each oxide, which the added thickness mostly repeats.", "note": "This is one small glass. Its step scatters from glass to glass by 0.6 to 1.2 V, depending on the layer, so only the mean of many is a prediction. A state's shares are of its weight inside VASP's PAW spheres, and another division would give other shares.", "zero_of_the_shifts": "The blank only adds HfO₂ to HfO₂, which should shift nothing, yet its vacuum step lies 0.26 ± 0.05 V from that of the stack with no layer, for an unknown cause. So the zero of these shifts is unsure by about that much, and those from the blank were mostly more negative than the measured ones.", "threshold_shift_of_all_cells_V": {"mean": -0.274, "standard_error": 0.07, "cells": 127, "mean_from_the_stack_with_no_layer": -0.013}, "r2SCAN": {"vacuum_step_hafnia_less_silica_eV": -1.202, "slab_gap_eV": 4.303, "highest_filled_state_shares": {"Si": 0.0, "O": 0.93, "Hf": 0.05, "Eu": 0.02, "Zr": 0.01}, "lowest_empty_state_shares": {"Si": 0.0, "O": 0.14, "Hf": 0.13, "Eu": 0.3, "Zr": 0.43}, "threshold_shift_V": -0.664, "largest_force_left_eV_per_angstrom": 0.162, "dopants": {"Eu": {"effective_coordination_number": 5.57, "oxygen_bond_angstrom": 2.357, "share_of_its_oxygens_on_Si": 0.35, "share_of_its_oxygens_on_Hf": 0.78}, "Zr": {"effective_coordination_number": 5.04, "oxygen_bond_angstrom": 2.072, "share_of_its_oxygens_on_Si": 0.21, "share_of_its_oxygens_on_Hf": 0.79}}, "Si_O_Si_bridges": 42, "oxygens_on_one_Si": 12, "O_O_bonds": 0}, "structure_from_the_learned_potentials": {"cell_angstrom": [10.5, 10.5, 29.0], "elements": "Si O O O O Si O Si O O O O O O O O Si O O O O Si Si O Si Si Si Si O O O O O O O O O Si O O O Si Si O O O Si O Si Si Si Si O O Si O O O O O O O Si Si O O Si Si O Si O O O O O O O Hf O O O O O O Hf Hf Hf Hf Hf Hf Hf O O Hf Hf Hf Hf Hf Hf Hf Hf Hf Hf O O O O O Hf O O O Hf O O Hf O O O O O O O O O O O O O Hf O O Hf O O O O O Hf O O O O O O O Eu Eu O O Eu O O O O O Zr O O Eu O O Zr O Zr Zr", "tags": "0000011001100101111111111000100010000001101111100111010010010100111111102211121211121211122221211111122122122111212211122212221222112222111221121111111111111111111111", "positions_angstrom": [[9.438, 1.567, 7.212], [3.667, 6.087, 7.372], [10.252, 8.343, 5.592], [7.912, 2.169, 7.365], [0.241, 3.894, 8.493], [3.041, 9.711, 12.899], [3.474, 5.754, 14.522], [0.986, 3.529, 7.12], [6.335, 0.138, 7.127], [6.642, 5.289, 11.205], [6.404, 0.002, 10.797], [3.45, 8.221, 8.895], [4.907, 9.695, 5.235], [4.006, 3.138, 13.967], [9.073, 8.654, 8.091], [10.484, 0.797, 11.267], [10.433, 4.879, 12.431], [6.421, 9.5, 13.212], [0.327, 5.025, 10.841], [8.653, 4.85, 15.234], [4.1, 9.642, 11.66], [6.482, 6.744, 10.528], [7.973, 9.199, 13.767], [0.582, 3.751, 13.345], [9.941, 4.829, 9.496], [6.342, 1.71, 7.482], [2.511, 9.424, 8.305], [1.383, 8.343, 5.795], [0.245, 6.362, 13.095], [2.467, 2.821, 7.242], [5.47, 8.047, 7.175], [5.261, 2.635, 6.666], [7.144, 2.615, 11.338], [9.355, 0.16, 6.432], [1.267, 4.969, 6.446], [10.402, 2.577, 6.356], [9.43, 6.233, 8.832], [3.481, 10.419, 5.647], [10.253, 1.352, 8.606], [1.744, 10.324, 9.395], [5.506, 6.537, 9.26], [2.72, 5.62, 6.125], [4.578, 1.787, 13.286], [8.553, 4.073, 9.82], [5.907, 1.891, 9.076], [5.743, 7.749, 11.581], [3.476, 9.028, 16.471], [7.583, 8.795, 5.846], [6.082, 9.27, 6.311], [6.028, 1.623, 10.678], [5.694, 9.396, 11.745], [9.22, 7.803, 9.406], [2.229, 6.995, 5.361], [0.326, 8.334, 15.002], [9.071, 9.065, 6.503], [2.196, 9.582, 5.076], [0.182, 0.688, 14.203], [1.453, 8.596, 7.401], [3.56, 4.339, 5.459], [7.859, 7.567, 10.26], [3.37, 10.364, 7.287], [10.133, 9.023, 10.104], [4.518, 7.212, 8.184], [3.714, 2.834, 6.146], [8.294, 9.973, 15.153], [8.8, 4.547, 12.391], [0.06, 10.476, 12.715], [7.77, 4.097, 11.227], [9.175, 9.583, 12.734], [0.179, 0.121, 9.783], [4.73, 1.888, 11.633], [3.457, 1.497, 5.216], [0.233, 9.87, 21.897], [3.737, 2.096, 22.105], [5.466, 3.491, 20.249], [0.124, 1.086, 17.427], [7.079, 1.002, 18.071], [7.236, 0.624, 23.486], [2.346, 10.166, 16.159], [7.232, 9.87, 21.899], [2.609, 7.652, 16.294], [5.371, 8.757, 20.231], [1.819, 0.802, 19.645], [5.484, 7.031, 23.917], [9.028, 2.248, 18.361], [3.735, 0.622, 23.484], [8.955, 7.457, 18.514], [7.211, 10.154, 19.747], [3.725, 4.94, 19.824], [1.984, 8.461, 22.382], [8.984, 3.214, 22.401], [8.982, 4.588, 23.87], [1.985, 1.774, 23.921], [2.075, 2.413, 18.271], [5.484, 8.461, 22.381], [0.202, 4.864, 19.794], [0.366, 10.117, 15.955], [1.831, 6.895, 14.506], [7.264, 4.885, 19.903], [5.444, 2.298, 18.584], [3.66, 10.252, 19.761], [7.233, 5.88, 23.496], [3.733, 5.881, 23.495], [0.183, 3.501, 18.219], [8.983, 7.03, 23.916], [5.482, 9.835, 23.848], [5.673, 2.971, 16.459], [1.982, 4.588, 23.87], [5.485, 3.213, 22.402], [7.303, 3.537, 18.389], [7.113, 6.056, 18.124], [8.547, 2.58, 16.339], [0.234, 5.88, 23.494], [5.548, 6.052, 20.175], [3.732, 4.621, 21.916], [0.235, 0.624, 23.484], [8.9, 6.024, 20.072], [5.472, 0.771, 20.027], [1.968, 5.925, 20.067], [0.233, 4.622, 21.915], [5.484, 4.589, 23.87], [7.234, 4.622, 21.915], [1.975, 8.816, 20.2], [0.234, 2.099, 22.106], [8.987, 9.833, 23.849], [1.983, 7.03, 23.915], [0.699, 5.648, 15.569], [3.734, 7.344, 22.1], [0.233, 7.344, 22.098], [8.984, 8.46, 22.382], [9.011, 3.448, 20.229], [9.027, 8.749, 20.231], [1.986, 3.213, 22.401], [8.985, 1.773, 23.923], [7.234, 7.344, 22.098], [7.236, 2.098, 22.107], [9.04, 0.738, 19.733], [3.295, 8.312, 13.708], [0.223, 10.054, 19.742], [5.487, 1.773, 23.924], [1.985, 9.835, 23.85], [3.787, 1.177, 18.196], [2.039, 3.432, 20.116], [3.729, 9.869, 21.896], [7.183, 8.704, 18.388], [4.957, 8.868, 15.846], [1.906, 7.383, 18.431], [6.978, 1.088, 15.767], [3.882, 6.324, 18.288], [3.815, 3.698, 18.198], [0.128, 3.499, 15.413], [3.791, 8.988, 18.127], [1.468, 9.652, 12.527], [2.192, 3.132, 16.281], [5.992, 1.507, 13.974], [5.707, 5.521, 15.674], [7.184, 4.518, 16.52], [7.76, 7.581, 13.941], [3.469, 0.602, 13.614], [5.287, 7.278, 14.362], [0.087, 6.241, 18.309], [0.085, 8.938, 18.036], [3.93, 4.078, 15.652], [8.704, 7.373, 16.568], [5.515, 7.428, 18.68], [9.382, 6.705, 14.94]]}, "structure_after_r2SCAN": {"cell_angstrom": [10.5, 10.5, 29.0], "elements": "Si O O O O Si O Si O O O O O O O O Si O O O O Si Si O Si Si Si Si O O O O O O O O O Si O O O Si Si O O O Si O Si Si Si Si O O Si O O O O O O O Si Si O O Si Si O Si O O O O O O O Hf O O O O O O Hf Hf Hf Hf Hf Hf Hf O O Hf Hf Hf Hf Hf Hf Hf Hf Hf Hf O O O O O Hf O O O Hf O O Hf O O O O O O O O O O O O O Hf O O Hf O O O O O Hf O O O O O O O Eu Eu O O Eu O O O O O Zr O O Eu O O Zr O Zr Zr", "tags": "0000011001100101111111111000100010000001101111100111010010010100111111102211121211121211122221211111122122122111212211122212221222112222111221121111111111111111111111", "positions_angstrom": [[9.438, 1.567, 7.212], [3.667, 6.087, 7.372], [10.252, 8.343, 5.592], [7.912, 2.169, 7.365], [0.241, 3.894, 8.493], [2.9, 9.674, 12.772], [3.24, 5.654, 14.32], [0.986, 3.529, 7.12], [6.335, 0.138, 7.127], [6.609, 5.305, 11.216], [6.348, 0.014, 10.836], [3.45, 8.221, 8.895], [4.907, 9.695, 5.235], [3.692, 3.101, 13.785], [9.073, 8.654, 8.091], [10.404, 0.846, 11.21], [10.335, 4.815, 12.408], [6.366, 9.482, 13.261], [0.256, 4.985, 10.838], [8.486, 4.75, 15.309], [4.046, 9.629, 11.61], [6.466, 6.757, 10.537], [7.953, 9.107, 13.688], [0.524, 3.714, 13.318], [9.895, 4.807, 9.479], [6.342, 1.71, 7.482], [2.511, 9.424, 8.305], [1.383, 8.343, 5.795], [0.079, 6.304, 13.072], [2.467, 2.821, 7.242], [5.47, 8.047, 7.175], [5.261, 2.635, 6.666], [7.009, 2.624, 11.322], [9.355, 0.16, 6.432], [1.267, 4.969, 6.446], [10.402, 2.577, 6.356], [9.43, 6.233, 8.832], [3.481, 10.419, 5.647], [10.253, 1.352, 8.606], [1.739, 10.322, 9.395], [5.504, 6.542, 9.26], [2.72, 5.62, 6.125], [4.347, 1.786, 13.124], [8.492, 4.064, 9.797], [5.871, 1.866, 9.052], [5.719, 7.768, 11.573], [3.269, 9.142, 16.349], [7.583, 8.795, 5.846], [6.082, 9.27, 6.311], [5.926, 1.612, 10.65], [5.638, 9.399, 11.77], [9.214, 7.801, 9.405], [2.229, 6.995, 5.361], [0.184, 8.23, 14.997], [9.071, 9.065, 6.503], [2.196, 9.582, 5.076], [0.009, 0.711, 14.127], [1.453, 8.596, 7.401], [3.56, 4.339, 5.459], [7.849, 7.564, 10.256], [3.37, 10.364, 7.287], [10.13, 9.024, 10.094], [4.518, 7.212, 8.184], [3.714, 2.834, 6.146], [8.273, 9.894, 15.094], [8.724, 4.431, 12.385], [-0.058, 10.512, 12.639], [7.687, 4.073, 11.199], [9.074, 9.602, 12.63], [0.167, 0.123, 9.762], [4.545, 1.881, 11.479], [3.457, 1.497, 5.216], [-0.17, 9.765, 21.723], [3.334, 1.991, 21.931], [5.088, 3.379, 20.094], [-0.217, 1.099, 17.2], [6.678, 0.897, 17.98], [6.833, 0.519, 23.312], [1.959, 10.068, 16.141], [6.829, 9.765, 21.725], [2.776, 7.621, 15.987], [4.986, 8.649, 20.11], [1.397, 0.674, 19.474], [5.081, 6.926, 23.743], [8.629, 2.118, 18.197], [3.332, 0.517, 23.31], [8.504, 7.347, 18.38], [6.809, 10.055, 19.598], [3.314, 4.832, 19.658], [1.581, 8.356, 22.208], [8.582, 3.109, 22.227], [8.58, 4.483, 23.697], [1.583, 1.669, 23.747], [1.678, 2.294, 18.151], [5.082, 8.356, 22.207], [-0.222, 4.779, 19.619], [-0.046, 10.034, 15.868], [1.654, 6.834, 14.353], [6.87, 4.772, 19.74], [5.038, 2.173, 18.451], [3.261, 10.132, 19.618], [6.831, 5.775, 23.322], [3.331, 5.776, 23.321], [-0.22, 3.416, 18.071], [8.581, 6.925, 23.743], [5.08, 9.73, 23.674], [5.242, 2.771, 16.318], [1.579, 4.483, 23.696], [5.082, 3.108, 22.228], [6.903, 3.421, 18.232], [6.762, 5.966, 17.989], [8.081, 2.383, 16.199], [-0.169, 5.775, 23.32], [5.147, 5.925, 20.048], [3.329, 4.516, 21.742], [-0.168, 0.519, 23.311], [8.498, 5.909, 19.947], [5.064, 0.655, 19.889], [1.553, 5.815, 19.766], [-0.17, 4.517, 21.741], [5.081, 4.484, 23.696], [6.832, 4.518, 21.741], [1.588, 8.679, 19.994], [-0.168, 1.994, 21.932], [8.584, 9.728, 23.676], [1.58, 6.925, 23.741], [0.633, 5.65, 15.587], [3.332, 7.239, 21.926], [-0.17, 7.239, 21.924], [8.582, 8.354, 22.208], [8.595, 3.33, 20.06], [8.63, 8.627, 20.069], [1.583, 3.108, 22.227], [8.582, 1.668, 23.749], [6.831, 7.238, 21.925], [6.833, 1.993, 21.933], [8.682, 0.594, 19.517], [3.105, 8.24, 13.514], [-0.148, 9.892, 19.612], [5.084, 1.668, 23.75], [1.582, 9.73, 23.676], [3.385, 1.061, 18.085], [1.638, 3.322, 19.982], [3.327, 9.764, 21.723], [6.755, 8.614, 18.248], [4.742, 9.312, 15.684], [1.507, 7.248, 18.021], [6.441, 0.667, 15.621], [3.53, 6.181, 18.106], [3.427, 3.569, 18.084], [-0.188, 3.2, 15.314], [3.534, 8.904, 17.988], [1.323, 9.651, 12.431], [1.885, 2.976, 16.176], [5.771, 1.54, 13.794], [5.407, 5.351, 15.552], [6.855, 4.239, 16.339], [7.808, 7.502, 13.786], [3.286, 0.568, 13.501], [4.958, 7.227, 14.405], [-0.394, 6.144, 18.125], [-0.325, 8.898, 17.848], [3.586, 3.956, 15.508], [8.318, 7.412, 16.428], [5.131, 7.294, 18.579], [9.242, 6.589, 15.004]]}, "run_times": ["melt and quench of 2 cells with the learned potential PET-MAD, 64 runs (166 atoms): 3,130 to 5,239 s each on 4 vCPUs (AMD EPYC, Intel Xeon).", "r²SCAN relaxation in VASP, 128 runs (166 atoms): 823 to 12,157 s each on 16 vCPUs (AMD EPYC, Intel Xeon).", "HSE06 single point in VASP, 4 runs (166 atoms): 1,653 to 2,322 s each on 16 vCPUs (AMD EPYC, Intel Xeon)."]}